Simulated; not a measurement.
{"material": "amorphous Y₁O₁.₀₉N₀.₂₇ on 4H-SiC", "family": "amorphous insulators on GaN and silicon carbide", "design": {"channel": "4H-SiC", "host": "Y", "guest": null, "share": 0.3, "nitrogen": 0.2}, "what": "one periodic stack of amorphous Y₁O₁.₀₉N₀.₂₇ and 4H-SiC(0001), with two interfaces", "formula": "Y39C120H24N13O51Si120", "method": "Quenched from the melt with the learned potential PET-MAD, and partly relaxed in r²SCAN with the channel's inner planes held. The barriers use this stack's line-up, HSE06 edges for the channel, and dielectric-dependent PBE0 edges for the vibrating glass. The channel is two mirrored halves, whose backs are capped with hydrogen and face each other across a gap.", "check_against_measurements": {"summary": "Barriers for holes were compared with 18 photoemission values from three groups, mostly of simple oxides on GaN. A change of insulator within one group's values was 0.63 eV off, against 1.03 eV for predicting no change, but among the metal oxides alone it was hardly better than predicting no change. Barriers for electrons failed the same check (1.6 eV off, no better than no change), and oxynitrides, the interface's own dipole and the other properties are unchecked.", "properties": {"barrier for holes": {"bar": "missed, with an error in a change of 0.63 eV, where 0.5 was allowed and predicting no change gives 1.03", "least_change_taken_as_resolved": "0.65 eV"}}, "failed": {"barrier for electrons": "an error in a change of 1.63 eV, against a bar of 0.50 and 1.60 for predicting no change"}}, "known_limit": "Against 12 measured cases on GaN and SiC, ten of this method's conduction edges were within about 0.8 eV, as often high as low. MgO's was about 3 eV too low, and that of an oxide of Al and Ti 1.5 eV too high. So a change in the barrier for electrons between insulators was no better than predicting none.", "caveats": ["By our own rule, a cell is partly crystallised if its cations' strongest Bragg peak is over half a perfect crystal's. Glassy ones have 0.15 to 0.4 of it, and some lie between.", "The hybrid's gaps of these glasses can miss those of real films by about 2 eV either way. Silica's is 9.9 eV against a measured 8.9 (Afanas'ev and Stesmans, 2000), and MgO's barriers on GaN are 2.3 eV for holes and 0.1 for electrons, against a measured 1.2 and 2.8 (Supardan and colleagues, 2019)."], "quench_ps": 13.8, "partly_crystallised": false, "strongest_bragg_peak_of_the_cations": 0.392, "barriers_ev": {"electrons": -0.192, "holes": 0.854}, "r2scan_gap_at_one_k_point_ev": 1.224, "largest_force_left_ev_angstrom": 0.717, "structure_from_learned_potential": {"lattice_angstrom": [[9.228, 5.328, 0.0], [-9.228, 5.328, 0.0], [0.0, 0.0, 47.676]], "sites_fractional": [["Si", 0.002, 0.5065, 0.5753], ["Si", 0.1695, 0.8388, 0.5743], ["Si", 0.9997, 0.0031, 0.5761], ["Si", 0.1753, 0.3395, 0.577], ["Si", 0.334, 0.6752, 0.5745], ["Si", 0.3385, 0.1675, 0.5747], ["Si", 0.502, 0.5041, 0.5751], ["Si", 0.6639, 0.8334, 0.5749], ["Si", 0.5066, 0.0074, 0.574], ["Si", 0.6696, 0.3433, 0.5742], ["Si", 0.8391, 0.6732, 0.575], ["Si", 0.8352, 0.171, 0.5752], ["C", 0.1671, 0.6712, 0.5613], ["C", 0.3375, 0.0022, 0.5611], ["C", 0.169, 0.169, 0.563], ["C", 0.3366, 0.507, 0.5623], ["C", 0.5017, 0.8384, 0.5612], ["C", 0.501, 0.3375, 0.5614], ["C", 0.6695, 0.6694, 0.562], ["C", 0.8332, 0.0027, 0.5624], ["C", 0.6714, 0.175, 0.5617], ["C", 0.8365, 0.5062, 0.5613], ["C", 0.003, 0.8396, 0.5617], ["C", 0.0043, 0.3372, 0.5631], ["Si", 0.1665, 0.6672, 0.522], ["Si", 0.3339, 0.0001, 0.5218], ["Si", 0.1667, 0.167, 0.5227], ["Si", 0.3336, 0.5009, 0.5224], ["Si", 0.5001, 0.834, 0.5218], ["Si", 0.4999, 0.3341, 0.522], ["Si", 0.667, 0.6669, 0.5222], ["Si", 0.8335, 0.0005, 0.5224], ["Si", 0.6677, 0.1682, 0.522], ["Si", 0.8339, 0.5011, 0.522], ["Si", 0.0004, 0.8346, 0.5221], ["Si", 0.0009, 0.3338, 0.5228], ["C", 0.1667, 0.5, 0.5089], ["C", 0.3333, 0.8333, 0.5089], ["C", 0.1667, 1.0, 0.5089], ["C", 0.3333, 0.3333, 0.5089], ["C", 0.5, 0.6667, 0.5089], ["C", 0.5, 0.1667, 0.5089], ["C", 0.6667, 0.5, 0.5089], ["C", 0.8333, 0.8333, 0.5089], ["C", 0.6667, 1.0, 0.5089], ["C", 0.8333, 0.3333, 0.5089], ["C", 0.0, 0.6667, 0.5089], ["C", 0.0, 0.1667, 0.5089], ["Si", 0.1667, 0.5, 0.4692], ["Si", 0.3333, 0.8333, 0.4692], ["Si", 0.1667, 1.0, 0.4692], ["Si", 0.3333, 0.3333, 0.4692], ["Si", 0.5, 0.6667, 0.4692], ["Si", 0.5, 0.1667, 0.4692], ["Si", 0.6667, 0.5, 0.4692], ["Si", 0.8333, 0.8333, 0.4692], ["Si", 0.6667, 1.0, 0.4692], ["Si", 0.8333, 0.3333, 0.4692], ["Si", 0.0, 0.6667, 0.4692], ["Si", 0.0, 0.1667, 0.4692], ["C", 0.1667, 0.6667, 0.456], ["C", 0.3333, 0.0, 0.456], ["C", 0.1667, 0.1667, 0.456], ["C", 0.3333, 0.5, 0.456], ["C", 0.5, 0.8333, 0.456], ["C", 0.5, 0.3333, 0.456], ["C", 0.6667, 0.6667, 0.456], ["C", 0.8333, 0.0, 0.456], ["C", 0.6667, 0.1667, 0.456], ["C", 0.8333, 0.5, 0.456], ["C", 0.0, 0.8333, 0.456], ["C", 0.0, 0.3333, 0.456], ["Si", 0.1667, 0.6667, 0.4164], ["Si", 0.3333, 0.0, 0.4164], ["Si", 0.1667, 0.1667, 0.4164], ["Si", 0.3333, 0.5, 0.4164], ["Si", 0.5, 0.8333, 0.4164], ["Si", 0.5, 0.3333, 0.4164], ["Si", 0.6667, 0.6667, 0.4164], ["Si", 0.8333, 0.0, 0.4164], ["Si", 0.6667, 0.1667, 0.4164], ["Si", 0.8333, 0.5, 0.4164], ["Si", 0.0, 0.8333, 0.4164], ["Si", 0.0, 0.3333, 0.4164], ["C", 1.0, 0.5, 0.4033], ["C", 0.1667, 0.8333, 0.4033], ["C", 0.0, 0.0, 0.4033], ["C", 0.1667, 0.3333, 0.4033], ["C", 0.3333, 0.6667, 0.4033], ["C", 0.3333, 0.1667, 0.4033], ["C", 0.5, 0.5, 0.4033], ["C", 0.6667, 0.8333, 0.4033], ["C", 0.5, 1.0, 0.4033], ["C", 0.6667, 0.3333, 0.4033], ["C", 0.8333, 0.6667, 0.4033], ["C", 0.8333, 0.1667, 0.4033], ["Si", 1.0, 0.5, 0.3636], ["Si", 0.1667, 0.8333, 0.3636], ["Si", 0.0, 0.0, 0.3636], ["Si", 0.1667, 0.3333, 0.3636], ["Si", 0.3333, 0.6667, 0.3636], ["Si", 0.3333, 0.1667, 0.3636], ["Si", 0.5, 0.5, 0.3636], ["Si", 0.6667, 0.8333, 0.3636], ["Si", 0.5, 1.0, 0.3636], ["Si", 0.6667, 0.3333, 0.3636], ["Si", 0.8333, 0.6667, 0.3636], ["Si", 0.8333, 0.1667, 0.3636], ["C", 0.1667, 0.6667, 0.3503], ["C", 0.3333, 0.0, 0.3503], ["C", 0.1667, 0.1667, 0.3503], ["C", 0.3333, 0.5, 0.3503], ["C", 0.5, 0.8333, 0.3503], ["C", 0.5, 0.3333, 0.3503], ["C", 0.6667, 0.6667, 0.3503], ["C", 0.8333, 0.0, 0.3503], ["C", 0.6667, 0.1667, 0.3503], ["C", 0.8333, 0.5, 0.3503], ["C", 0.0, 0.8333, 0.3503], ["C", 0.0, 0.3333, 0.3503], ["H", 0.1667, 0.6667, 0.3279], ["H", 0.3333, 0.0, 0.3279], ["H", 0.1667, 0.1667, 0.3279], ["H", 0.3333, 0.5, 0.3279], ["H", 0.5, 0.8333, 0.3279], ["H", 0.5, 0.3333, 0.3279], ["H", 0.6667, 0.6667, 0.3279], ["H", 0.8333, 0.0, 0.3279], ["H", 0.6667, 0.1667, 0.3279], ["H", 0.8333, 0.5, 0.3279], ["H", 0.0, 0.8333, 0.3279], ["H", 0.0, 0.3333, 0.3279], ["Si", 0.9947, 0.4927, 0.999], ["Si", 0.1653, 0.8294, 0.9971], ["Si", 0.0017, 0.9985, 0.0006], ["Si", 0.1664, 0.3326, 0.9998], ["Si", 0.3372, 0.6731, 0.9995], ["Si", 0.3353, 0.1663, 0.9957], ["Si", 0.4994, 0.5008, 0.998], ["Si", 0.6698, 0.8309, 0.0008], ["Si", 0.505, 0.0048, 0.998], ["Si", 0.6655, 0.3406, 0.0002], ["Si", 0.8371, 0.6664, 0.9991], ["Si", 0.8354, 0.1657, 0.0058], ["C", 0.1645, 0.6626, 0.0121], ["C", 0.3343, 0.9998, 0.0114], ["C", 0.1694, 0.1668, 0.0123], ["C", 0.3339, 0.5019, 0.0123], ["C", 0.5048, 0.8375, 0.0131], ["C", 0.4967, 0.3333, 0.0124], ["C", 0.6674, 0.6636, 0.0129], ["C", 0.8344, 0.9982, 0.0143], ["C", 0.6696, 0.1724, 0.0132], ["C", 0.8344, 0.5008, 0.0135], ["C", 0.0014, 0.8327, 0.0132], ["C", 0.0023, 0.3331, 0.0142], ["Si", 0.1661, 0.6662, 0.0519], ["Si", 0.3331, 1.0, 0.0514], ["Si", 0.1683, 0.1666, 0.0521], ["Si", 0.3338, 0.5004, 0.0522], ["Si", 0.5002, 0.834, 0.0525], ["Si", 0.4987, 0.3331, 0.0521], ["Si", 0.6664, 0.6653, 0.0524], ["Si", 0.8335, 0.9993, 0.0537], ["Si", 0.6665, 0.1676, 0.0531], ["Si", 0.8338, 0.5007, 0.0527], ["Si", 0.0008, 0.8331, 0.0524], ["Si", 0.001, 0.3341, 0.0536], ["C", 0.1667, 0.5, 0.0659], ["C", 0.3333, 0.8333, 0.0659], ["C", 0.1667, 1.0, 0.0659], ["C", 0.3333, 0.3333, 0.0659], ["C", 0.5, 0.6667, 0.0659], ["C", 0.5, 0.1667, 0.0659], ["C", 0.6667, 0.5, 0.0659], ["C", 0.8333, 0.8333, 0.0659], ["C", 0.6667, 1.0, 0.0659], ["C", 0.8333, 0.3333, 0.0659], ["C", 0.0, 0.6667, 0.0659], ["C", 0.0, 0.1667, 0.0659], ["Si", 0.1667, 0.5, 0.1056], ["Si", 0.3333, 0.8333, 0.1056], ["Si", 0.1667, 1.0, 0.1056], ["Si", 0.3333, 0.3333, 0.1056], ["Si", 0.5, 0.6667, 0.1056], ["Si", 0.5, 0.1667, 0.1056], ["Si", 0.6667, 0.5, 0.1056], ["Si", 0.8333, 0.8333, 0.1056], ["Si", 0.6667, 1.0, 0.1056], ["Si", 0.8333, 0.3333, 0.1056], ["Si", 0.0, 0.6667, 0.1056], ["Si", 0.0, 0.1667, 0.1056], ["C", 0.1667, 0.6667, 0.1189], ["C", 0.3333, 0.0, 0.1189], ["C", 0.1667, 0.1667, 0.1189], ["C", 0.3333, 0.5, 0.1189], ["C", 0.5, 0.8333, 0.1189], ["C", 0.5, 0.3333, 0.1189], ["C", 0.6667, 0.6667, 0.1189], ["C", 0.8333, 0.0, 0.1189], ["C", 0.6667, 0.1667, 0.1189], ["C", 0.8333, 0.5, 0.1189], ["C", 0.0, 0.8333, 0.1189], ["C", 0.0, 0.3333, 0.1189], ["Si", 0.1667, 0.6667, 0.1584], ["Si", 0.3333, 0.0, 0.1584], ["Si", 0.1667, 0.1667, 0.1584], ["Si", 0.3333, 0.5, 0.1584], ["Si", 0.5, 0.8333, 0.1584], ["Si", 0.5, 0.3333, 0.1584], ["Si", 0.6667, 0.6667, 0.1584], ["Si", 0.8333, 0.0, 0.1584], ["Si", 0.6667, 0.1667, 0.1584], ["Si", 0.8333, 0.5, 0.1584], ["Si", 0.0, 0.8333, 0.1584], ["Si", 0.0, 0.3333, 0.1584], ["C", 1.0, 0.5, 0.1715], ["C", 0.1667, 0.8333, 0.1715], ["C", 0.0, 0.0, 0.1715], ["C", 0.1667, 0.3333, 0.1715], ["C", 0.3333, 0.6667, 0.1715], ["C", 0.3333, 0.1667, 0.1715], ["C", 0.5, 0.5, 0.1715], ["C", 0.6667, 0.8333, 0.1715], ["C", 0.5, 1.0, 0.1715], ["C", 0.6667, 0.3333, 0.1715], ["C", 0.8333, 0.6667, 0.1715], ["C", 0.8333, 0.1667, 0.1715], ["Si", 1.0, 0.5, 0.2112], ["Si", 0.1667, 0.8333, 0.2112], ["Si", 0.0, 0.0, 0.2112], ["Si", 0.1667, 0.3333, 0.2112], ["Si", 0.3333, 0.6667, 0.2112], ["Si", 0.3333, 0.1667, 0.2112], ["Si", 0.5, 0.5, 0.2112], ["Si", 0.6667, 0.8333, 0.2112], ["Si", 0.5, 1.0, 0.2112], ["Si", 0.6667, 0.3333, 0.2112], ["Si", 0.8333, 0.6667, 0.2112], ["Si", 0.8333, 0.1667, 0.2112], ["C", 0.1667, 0.6667, 0.2245], ["C", 0.3333, 0.0, 0.2245], ["C", 0.1667, 0.1667, 0.2245], ["C", 0.3333, 0.5, 0.2245], ["C", 0.5, 0.8333, 0.2245], ["C", 0.5, 0.3333, 0.2245], ["C", 0.6667, 0.6667, 0.2245], ["C", 0.8333, 0.0, 0.2245], ["C", 0.6667, 0.1667, 0.2245], ["C", 0.8333, 0.5, 0.2245], ["C", 0.0, 0.8333, 0.2245], ["C", 0.0, 0.3333, 0.2245], ["H", 0.1667, 0.6667, 0.2469], ["H", 0.3333, 0.0, 0.2469], ["H", 0.1667, 0.1667, 0.2469], ["H", 0.3333, 0.5, 0.2469], ["H", 0.5, 0.8333, 0.2469], ["H", 0.5, 0.3333, 0.2469], ["H", 0.6667, 0.6667, 0.2469], ["H", 0.8333, 0.0, 0.2469], ["H", 0.6667, 0.1667, 0.2469], ["H", 0.8333, 0.5, 0.2469], ["H", 0.0, 0.8333, 0.2469], ["H", 0.0, 0.3333, 0.2469], ["Y", 0.3974, 0.6875, 0.8206], ["O", 0.4712, 0.0902, 0.6686], ["N", 0.6784, 0.565, 0.7241], ["Y", 0.1421, 0.1607, 0.9366], ["Y", 0.0213, 0.8433, 0.6404], ["Y", 0.9213, 0.6799, 0.7311], ["Y", 0.0194, 0.6323, 0.9339], ["O", 0.1725, 0.8464, 0.6088], ["O", 0.4675, 0.95, 0.9045], ["O", 0.1278, 0.1442, 0.8069], ["O", 0.8592, 0.6922, 0.7743], ["N", 0.4743, 0.4567, 0.67], ["O", 0.0131, 0.9853, 0.9068], ["O", 0.8715, 0.0066, 0.7756], ["N", 0.1704, 0.4651, 0.6708], ["O", 0.8726, 0.6798, 0.9068], ["Y", 0.0223, 0.3615, 0.6338], ["Y", 0.9369, 0.0425, 0.7292], ["Y", 0.5796, 0.3475, 0.7017], ["O", 0.3569, 0.692, 0.9657], ["O", 0.492, 0.8636, 0.849], ["Y", 0.7512, 0.2238, 0.9462], ["O", 0.8442, 0.6641, 0.965], ["Y", 0.6224, 0.5505, 0.7695], ["O", 0.1345, 0.521, 0.9095], ["Y", 0.0215, 0.8345, 0.8787], ["Y", 0.6044, 0.687, 0.6964], ["O", 0.7873, 0.1335, 0.6674], ["Y", 0.3807, 0.5744, 0.64], ["O", 0.6712, 0.3592, 0.6086], ["Y", 0.2793, 0.3885, 0.7083], ["O", 0.4688, 0.7908, 0.6663], ["O", 0.965, 0.4561, 0.9654], ["O", 0.3628, 0.9022, 0.7197], ["Y", 0.5866, 0.0189, 0.6997], ["O", 0.1745, 0.8124, 0.6686], ["Y", 0.7972, 0.9647, 0.638], ["O", 0.7878, 0.7717, 0.6606], ["O", 0.7575, 0.0523, 0.919], ["Y", 0.3288, 0.9777, 0.9369], ["O", 0.3945, 0.62, 0.7183], ["O", 0.493, 0.5001, 0.9634], ["Y", 0.7013, 0.2538, 0.7687], ["O", 0.024, 0.9077, 0.7184], ["Y", 0.6831, 0.5338, 0.6388], ["Y", 0.303, 0.2205, 0.7733], ["Y", 0.9132, 0.3548, 0.6991], ["O", 0.2856, 0.3967, 0.7584], ["O", 0.6546, 0.258, 0.9093], ["Y", 0.5537, 0.8637, 0.938], ["O", 0.8505, 0.6809, 0.6094], ["O", 0.6609, 0.3475, 0.9661], ["O", 0.5206, 0.0205, 0.6086], ["O", 0.702, 0.9086, 0.7215], ["Y", 0.3524, 0.8746, 0.6368], ["O", 0.001, 0.5116, 0.6092], ["N", 0.2309, 0.6787, 0.7883], ["O", 0.5645, 0.6929, 0.7913], ["O", 0.0398, 0.2687, 0.7221], ["Y", 0.0474, 0.5817, 0.8192], ["O", 0.9881, 0.996, 0.9668], ["Y", 0.2447, 0.6775, 0.6961], ["N", 0.2003, 0.5502, 0.8469], ["Y", 0.3246, 0.8839, 0.7651], ["Y", 0.2411, 0.0065, 0.698], ["O", 0.9037, 0.2039, 0.8563], ["O", 0.3524, 0.1597, 0.6085], ["Y", 0.2892, 0.2472, 0.64], ["Y", 0.9554, 0.1947, 0.8129], ["Y", 0.1259, 0.4761, 0.7596], ["O", 0.6499, 0.8256, 0.609], ["N", 0.9326, 0.3649, 0.7899], ["Y", 0.8485, 0.8273, 0.9369], ["Y", 0.658, 0.2019, 0.6384], ["O", 0.3464, 0.2206, 0.7201], ["Y", 0.1223, 0.3675, 0.8783], ["O", 0.8291, 0.1677, 0.6106], ["N", 0.3363, 0.1724, 0.9592], ["O", 0.1947, 0.9797, 0.7701], ["Y", 0.326, 0.7405, 0.8834], ["O", 0.5044, 0.5046, 0.6099], ["O", 0.5573, 0.0163, 0.7764], ["O", 0.7501, 0.4012, 0.667], ["Y", 0.6657, 0.0882, 0.8819], ["O", 0.1525, 0.3299, 0.9658], ["N", 0.0445, 0.5631, 0.7238], ["Y", 0.5138, 0.3539, 0.9326], ["O", 0.6894, 0.8303, 0.967], ["O", 0.0217, 0.7772, 0.8323], ["Y", 0.6448, 0.8817, 0.7669], ["O", 0.1366, 0.0622, 0.6639], ["O", 0.9853, 0.9941, 0.6111], ["Y", 0.307, 0.5119, 0.9365], ["O", 0.5421, 0.324, 0.779], ["N", 0.1559, 0.8145, 0.962], ["O", 0.4589, 0.6846, 0.9089], ["N", 0.2919, 0.3364, 0.9078], ["O", 0.3342, 0.6949, 0.6088], ["N", 0.194, 0.3506, 0.613], ["Y", 0.0091, 0.8995, 0.797], ["N", 0.5313, 0.0268, 0.963], ["O", 0.1769, 0.8101, 0.901], ["N", 0.6977, 0.2327, 0.7227]]}, "structure_after_r2scan": {"lattice_angstrom": [[9.228, 5.328, 0.0], [-9.228, 5.328, 0.0], [0.0, 0.0, 47.676]], "sites_fractional": [["Si", 0.0001, 0.5064, 0.575], ["Si", 0.1674, 0.8355, 0.5743], ["Si", 0.9995, 0.9997, 0.5762], ["Si", 0.1715, 0.3353, 0.5764], ["Si", 0.3318, 0.669, 0.5742], ["Si", 0.3376, 0.166, 0.5749], ["Si", 0.5005, 0.5011, 0.5747], ["Si", 0.662, 0.8305, 0.5748], ["Si", 0.5006, 0.0005, 0.5739], ["Si", 0.6674, 0.3373, 0.5743], ["Si", 0.8337, 0.6677, 0.5748], ["Si", 0.8309, 0.1653, 0.5755], ["C", 0.1665, 0.669, 0.5612], ["C", 0.3344, 0.9999, 0.5611], ["C", 0.1675, 0.1659, 0.5629], ["C", 0.3343, 0.5023, 0.5619], ["C", 0.4991, 0.8338, 0.5611], ["C", 0.5002, 0.3346, 0.5614], ["C", 0.667, 0.6671, 0.5617], ["C", 0.8326, 0.9996, 0.5627], ["C", 0.6674, 0.1687, 0.5619], ["C", 0.8334, 0.5021, 0.5612], ["C", 1.0, 0.835, 0.5621], ["C", 0.0003, 0.3344, 0.5634], ["Si", 0.1666, 0.6671, 0.5219], ["Si", 0.3334, 0.9998, 0.5218], ["Si", 0.1666, 0.1663, 0.5227], ["Si", 0.3334, 0.5002, 0.5222], ["Si", 0.4996, 0.8332, 0.5218], ["Si", 0.4999, 0.3336, 0.522], ["Si", 0.6666, 0.6665, 0.5221], ["Si", 0.8334, 0.0, 0.5225], ["Si", 0.667, 0.1672, 0.5221], ["Si", 0.8333, 0.5004, 0.5219], ["Si", 0.9999, 0.8338, 0.5222], ["Si", 0.0, 0.3333, 0.5228], ["C", 0.1667, 0.5, 0.5089], ["C", 0.3333, 0.8333, 0.5089], ["C", 0.1667, 1.0, 0.5089], ["C", 0.3333, 0.3333, 0.5089], ["C", 0.5, 0.6667, 0.5089], ["C", 0.5, 0.1667, 0.5089], ["C", 0.6667, 0.5, 0.5089], ["C", 0.8333, 0.8333, 0.5089], ["C", 0.6667, 1.0, 0.5089], ["C", 0.8333, 0.3333, 0.5089], ["C", 0.0, 0.6667, 0.5089], ["C", 0.0, 0.1667, 0.5089], ["Si", 0.1667, 0.5, 0.4692], ["Si", 0.3333, 0.8333, 0.4692], ["Si", 0.1667, 1.0, 0.4692], ["Si", 0.3333, 0.3333, 0.4692], ["Si", 0.5, 0.6667, 0.4692], ["Si", 0.5, 0.1667, 0.4692], ["Si", 0.6667, 0.5, 0.4692], ["Si", 0.8333, 0.8333, 0.4692], ["Si", 0.6667, 1.0, 0.4692], ["Si", 0.8333, 0.3333, 0.4692], ["Si", 0.0, 0.6667, 0.4692], ["Si", 0.0, 0.1667, 0.4692], ["C", 0.1667, 0.6667, 0.456], ["C", 0.3333, 0.0, 0.456], ["C", 0.1667, 0.1667, 0.456], ["C", 0.3333, 0.5, 0.456], ["C", 0.5, 0.8333, 0.456], ["C", 0.5, 0.3333, 0.456], ["C", 0.6667, 0.6667, 0.456], ["C", 0.8333, 0.0, 0.456], ["C", 0.6667, 0.1667, 0.456], ["C", 0.8333, 0.5, 0.456], ["C", 0.0, 0.8333, 0.456], ["C", 0.0, 0.3333, 0.456], ["Si", 0.1667, 0.6667, 0.4164], ["Si", 0.3333, 0.0, 0.4164], ["Si", 0.1667, 0.1667, 0.4164], ["Si", 0.3333, 0.5, 0.4164], ["Si", 0.5, 0.8333, 0.4164], ["Si", 0.5, 0.3333, 0.4164], ["Si", 0.6667, 0.6667, 0.4164], ["Si", 0.8333, 0.0, 0.4164], ["Si", 0.6667, 0.1667, 0.4164], ["Si", 0.8333, 0.5, 0.4164], ["Si", 0.0, 0.8333, 0.4164], ["Si", 0.0, 0.3333, 0.4164], ["C", 1.0, 0.5, 0.4033], ["C", 0.1667, 0.8333, 0.4033], ["C", 0.0, 0.0, 0.4033], ["C", 0.1667, 0.3333, 0.4033], ["C", 0.3333, 0.6667, 0.4033], ["C", 0.3333, 0.1667, 0.4033], ["C", 0.5, 0.5, 0.4033], ["C", 0.6667, 0.8333, 0.4033], ["C", 0.5, 1.0, 0.4033], ["C", 0.6667, 0.3333, 0.4033], ["C", 0.8333, 0.6667, 0.4033], ["C", 0.8333, 0.1667, 0.4033], ["Si", 1.0, 0.5, 0.3636], ["Si", 0.1667, 0.8333, 0.3636], ["Si", 0.0, 0.0, 0.3636], ["Si", 0.1667, 0.3333, 0.3636], ["Si", 0.3333, 0.6667, 0.3636], ["Si", 0.3333, 0.1667, 0.3636], ["Si", 0.5, 0.5, 0.3636], ["Si", 0.6667, 0.8333, 0.3636], ["Si", 0.5, 1.0, 0.3636], ["Si", 0.6667, 0.3333, 0.3636], ["Si", 0.8333, 0.6667, 0.3636], ["Si", 0.8333, 0.1667, 0.3636], ["C", 0.1667, 0.6667, 0.3503], ["C", 0.3333, 0.0, 0.3503], ["C", 0.1667, 0.1667, 0.3503], ["C", 0.3333, 0.5, 0.3503], ["C", 0.5, 0.8333, 0.3503], ["C", 0.5, 0.3333, 0.3503], ["C", 0.6667, 0.6667, 0.3503], ["C", 0.8333, 0.0, 0.3503], ["C", 0.6667, 0.1667, 0.3503], ["C", 0.8333, 0.5, 0.3503], ["C", 0.0, 0.8333, 0.3503], ["C", 0.0, 0.3333, 0.3503], ["H", 0.1667, 0.6667, 0.3279], ["H", 0.3333, 0.0, 0.3279], ["H", 0.1667, 0.1667, 0.3279], ["H", 0.3333, 0.5, 0.3279], ["H", 0.5, 0.8333, 0.3279], ["H", 0.5, 0.3333, 0.3279], ["H", 0.6667, 0.6667, 0.3279], ["H", 0.8333, 0.0, 0.3279], ["H", 0.6667, 0.1667, 0.3279], ["H", 0.8333, 0.5, 0.3279], ["H", 0.0, 0.8333, 0.3279], ["H", 0.0, 0.3333, 0.3279], ["Si", 0.9927, 0.4921, 0.9994], ["Si", 0.1635, 0.8285, 0.9969], ["Si", 0.0002, 0.9975, 0.001], ["Si", 0.1652, 0.3307, 0.9997], ["Si", 0.3352, 0.671, 0.9991], ["Si", 0.3337, 0.164, 0.996], ["Si", 0.4973, 0.4994, 0.9983], ["Si", 0.667, 0.8284, 0.0006], ["Si", 0.5018, 0.0011, 0.9979], ["Si", 0.6634, 0.3419, 0.0011], ["Si", 0.8357, 0.6649, 0.9996], ["Si", 0.8337, 0.1642, 0.0096], ["C", 0.1631, 0.6617, 0.0118], ["C", 0.333, 0.9981, 0.0113], ["C", 0.1678, 0.1655, 0.0123], ["C", 0.3319, 0.5006, 0.0121], ["C", 0.5027, 0.8352, 0.0129], ["C", 0.4942, 0.3321, 0.0127], ["C", 0.6661, 0.6626, 0.0128], ["C", 0.8321, 0.9964, 0.0143], ["C", 0.6677, 0.1708, 0.0126], ["C", 0.8332, 0.4999, 0.0139], ["C", 0.0003, 0.8321, 0.0132], ["C", 0.0008, 0.3318, 0.0142], ["Si", 0.1658, 0.6661, 0.0518], ["Si", 0.3325, 0.9991, 0.0514], ["Si", 0.1684, 0.1664, 0.0521], ["Si", 0.3335, 0.5001, 0.0521], ["Si", 0.4995, 0.8331, 0.0524], ["Si", 0.4981, 0.3332, 0.0522], ["Si", 0.6658, 0.665, 0.0524], ["Si", 0.8331, 0.9984, 0.0541], ["Si", 0.6659, 0.1674, 0.0536], ["Si", 0.8336, 0.501, 0.0529], ["Si", 0.001, 0.833, 0.0524], ["Si", 0.0014, 0.3344, 0.054], ["C", 0.1667, 0.5, 0.0659], ["C", 0.3333, 0.8333, 0.0659], ["C", 0.1667, 1.0, 0.0659], ["C", 0.3333, 0.3333, 0.0659], ["C", 0.5, 0.6667, 0.0659], ["C", 0.5, 0.1667, 0.0659], ["C", 0.6667, 0.5, 0.0659], ["C", 0.8333, 0.8333, 0.0659], ["C", 0.6667, 1.0, 0.0659], ["C", 0.8333, 0.3333, 0.0659], ["C", 0.0, 0.6667, 0.0659], ["C", 0.0, 0.1667, 0.0659], ["Si", 0.1667, 0.5, 0.1056], ["Si", 0.3333, 0.8333, 0.1056], ["Si", 0.1667, 1.0, 0.1056], ["Si", 0.3333, 0.3333, 0.1056], ["Si", 0.5, 0.6667, 0.1056], ["Si", 0.5, 0.1667, 0.1056], ["Si", 0.6667, 0.5, 0.1056], ["Si", 0.8333, 0.8333, 0.1056], ["Si", 0.6667, 1.0, 0.1056], ["Si", 0.8333, 0.3333, 0.1056], ["Si", 0.0, 0.6667, 0.1056], ["Si", 0.0, 0.1667, 0.1056], ["C", 0.1667, 0.6667, 0.1189], ["C", 0.3333, 0.0, 0.1189], ["C", 0.1667, 0.1667, 0.1189], ["C", 0.3333, 0.5, 0.1189], ["C", 0.5, 0.8333, 0.1189], ["C", 0.5, 0.3333, 0.1189], ["C", 0.6667, 0.6667, 0.1189], ["C", 0.8333, 0.0, 0.1189], ["C", 0.6667, 0.1667, 0.1189], ["C", 0.8333, 0.5, 0.1189], ["C", 0.0, 0.8333, 0.1189], ["C", 0.0, 0.3333, 0.1189], ["Si", 0.1667, 0.6667, 0.1584], ["Si", 0.3333, 0.0, 0.1584], ["Si", 0.1667, 0.1667, 0.1584], ["Si", 0.3333, 0.5, 0.1584], ["Si", 0.5, 0.8333, 0.1584], ["Si", 0.5, 0.3333, 0.1584], ["Si", 0.6667, 0.6667, 0.1584], ["Si", 0.8333, 0.0, 0.1584], ["Si", 0.6667, 0.1667, 0.1584], ["Si", 0.8333, 0.5, 0.1584], ["Si", 0.0, 0.8333, 0.1584], ["Si", 0.0, 0.3333, 0.1584], ["C", 1.0, 0.5, 0.1715], ["C", 0.1667, 0.8333, 0.1715], ["C", 0.0, 0.0, 0.1715], ["C", 0.1667, 0.3333, 0.1715], ["C", 0.3333, 0.6667, 0.1715], ["C", 0.3333, 0.1667, 0.1715], ["C", 0.5, 0.5, 0.1715], ["C", 0.6667, 0.8333, 0.1715], ["C", 0.5, 1.0, 0.1715], ["C", 0.6667, 0.3333, 0.1715], ["C", 0.8333, 0.6667, 0.1715], ["C", 0.8333, 0.1667, 0.1715], ["Si", 1.0, 0.5, 0.2112], ["Si", 0.1667, 0.8333, 0.2112], ["Si", 0.0, 0.0, 0.2112], ["Si", 0.1667, 0.3333, 0.2112], ["Si", 0.3333, 0.6667, 0.2112], ["Si", 0.3333, 0.1667, 0.2112], ["Si", 0.5, 0.5, 0.2112], ["Si", 0.6667, 0.8333, 0.2112], ["Si", 0.5, 1.0, 0.2112], ["Si", 0.6667, 0.3333, 0.2112], ["Si", 0.8333, 0.6667, 0.2112], ["Si", 0.8333, 0.1667, 0.2112], ["C", 0.1667, 0.6667, 0.2245], ["C", 0.3333, 0.0, 0.2245], ["C", 0.1667, 0.1667, 0.2245], ["C", 0.3333, 0.5, 0.2245], ["C", 0.5, 0.8333, 0.2245], ["C", 0.5, 0.3333, 0.2245], ["C", 0.6667, 0.6667, 0.2245], ["C", 0.8333, 0.0, 0.2245], ["C", 0.6667, 0.1667, 0.2245], ["C", 0.8333, 0.5, 0.2245], ["C", 0.0, 0.8333, 0.2245], ["C", 0.0, 0.3333, 0.2245], ["H", 0.1667, 0.6667, 0.2469], ["H", 0.3333, 0.0, 0.2469], ["H", 0.1667, 0.1667, 0.2469], ["H", 0.3333, 0.5, 0.2469], ["H", 0.5, 0.8333, 0.2469], ["H", 0.5, 0.3333, 0.2469], ["H", 0.6667, 0.6667, 0.2469], ["H", 0.8333, 0.0, 0.2469], ["H", 0.6667, 0.1667, 0.2469], ["H", 0.8333, 0.5, 0.2469], ["H", 0.0, 0.8333, 0.2469], ["H", 0.0, 0.3333, 0.2469], ["Y", 0.334, 0.5854, 0.8144], ["O", 0.4471, 0.0552, 0.6686], ["N", 0.6604, 0.5343, 0.7269], ["Y", 0.1413, 0.1548, 0.9375], ["Y", 0.0062, 0.8135, 0.6399], ["Y", 0.9062, 0.6407, 0.7314], ["Y", 0.0209, 0.629, 0.934], ["O", 0.1694, 0.8411, 0.6089], ["O", 0.4756, 0.9493, 0.901], ["O", 0.1015, 0.1053, 0.8067], ["O", 0.867, 0.6321, 0.7775], ["N", 0.4549, 0.4248, 0.6703], ["O", 0.0152, 0.9771, 0.9074], ["O", 0.8494, 0.9288, 0.7703], ["N", 0.1475, 0.4262, 0.6702], ["O", 0.8724, 0.6717, 0.9075], ["Y", 0.0098, 0.358, 0.6316], ["Y", 0.9133, 0.9945, 0.7265], ["Y", 0.5583, 0.3155, 0.7024], ["O", 0.3549, 0.69, 0.9651], ["O", 0.4031, 0.7564, 0.8412], ["Y", 0.751, 0.2291, 0.9492], ["O", 0.8445, 0.66, 0.9656], ["Y", 0.6295, 0.5048, 0.7733], ["O", 0.1366, 0.5165, 0.9069], ["Y", 0.0177, 0.8226, 0.8783], ["Y", 0.5802, 0.6477, 0.6964], ["O", 0.7547, 0.0946, 0.6673], ["Y", 0.3653, 0.5445, 0.6393], ["O", 0.6695, 0.3451, 0.6088], ["Y", 0.2521, 0.3497, 0.7079], ["O", 0.4419, 0.7532, 0.6671], ["O", 0.9626, 0.4524, 0.9657], ["O", 0.3352, 0.8618, 0.7195], ["Y", 0.5602, 0.9789, 0.6994], ["O", 0.155, 0.7784, 0.6676], ["Y", 0.7971, 0.9508, 0.6385], ["O", 0.7697, 0.7435, 0.6613], ["O", 0.7657, 0.0669, 0.9219], ["Y", 0.3272, 0.9737, 0.936], ["O", 0.3682, 0.5788, 0.7181], ["O", 0.4895, 0.498, 0.9636], ["Y", 0.6664, 0.1918, 0.7684], ["O", 0.0154, 0.8678, 0.7205], ["Y", 0.668, 0.5099, 0.6385], ["Y", 0.2803, 0.1811, 0.7728], ["Y", 0.8825, 0.3105, 0.6974], ["O", 0.2349, 0.3416, 0.759], ["O", 0.6639, 0.2721, 0.9119], ["Y", 0.5563, 0.8649, 0.9373], ["O", 0.8361, 0.6685, 0.6093], ["O", 0.6566, 0.3488, 0.967], ["O", 0.5041, 0.0025, 0.6084], ["O", 0.6767, 0.8674, 0.7198], ["Y", 0.3397, 0.8482, 0.6367], ["O", 0.0011, 0.5193, 0.609], ["N", 0.1911, 0.6223, 0.7845], ["O", 0.5377, 0.6262, 0.79], ["O", 0.0065, 0.2222, 0.7204], ["Y", 0.0046, 0.5459, 0.813], ["O", 0.9834, 0.9939, 0.9672], ["Y", 0.2203, 0.6381, 0.6951], ["N", 0.1279, 0.4359, 0.8366], ["Y", 0.3028, 0.8363, 0.7649], ["Y", 0.2243, 0.9721, 0.6976], ["O", 0.8852, 0.1774, 0.861], ["O", 0.3502, 0.1603, 0.6089], ["Y", 0.2405, 0.2048, 0.6388], ["Y", 0.9756, 0.2137, 0.8186], ["Y", 0.0793, 0.4196, 0.7569], ["O", 0.6499, 0.8247, 0.6088], ["N", 0.8904, 0.3201, 0.7886], ["Y", 0.8505, 0.8209, 0.9377], ["Y", 0.6365, 0.1758, 0.6382], ["O", 0.3252, 0.1857, 0.7203], ["Y", 0.1075, 0.3395, 0.8804], ["O", 0.8217, 0.1581, 0.611], ["N", 0.3351, 0.1671, 0.9594], ["O", 0.1874, 0.9441, 0.7733], ["Y", 0.3273, 0.7335, 0.8824], ["O", 0.5037, 0.5022, 0.6093], ["O", 0.5367, 0.9549, 0.7739], ["O", 0.7311, 0.3708, 0.6675], ["Y", 0.685, 0.1166, 0.8857], ["O", 0.1497, 0.3273, 0.9657], ["N", 0.0162, 0.5187, 0.7214], ["Y", 0.511, 0.3529, 0.9334], ["O", 0.6875, 0.8287, 0.9666], ["O", 0.0029, 0.7466, 0.8334], ["Y", 0.6211, 0.817, 0.7651], ["O", 0.1015, 0.0245, 0.666], ["O", 0.994, 0.9934, 0.6117], ["Y", 0.3056, 0.5089, 0.9361], ["O", 0.5178, 0.2737, 0.7796], ["N", 0.1554, 0.8153, 0.9615], ["O", 0.4608, 0.6832, 0.909], ["N", 0.2896, 0.3291, 0.9085], ["O", 0.3291, 0.6771, 0.6087], ["N", 0.1831, 0.3412, 0.6124], ["Y", 0.9923, 0.8687, 0.797], ["N", 0.5299, 0.0246, 0.9628], ["O", 0.1783, 0.8048, 0.9008], ["N", 0.6689, 0.1938, 0.7221]]}, "definitions": "The barrier for holes is the channel's valence edge less the insulator's, and that for electrons is the insulator's conduction edge less the channel's. By our own rule, the glass's valence edge passes over one filled level for every 20 anions, which in oxides usually puts it 0.2 to 0.7 eV under the highest, and with nitrogen can put it further. Its conduction edge passes over up to as many empty levels that are spread over fewer than ten atoms.", "run_times": ["r²SCAN and HSE06 on the channel's crystal (8 atoms): 8 s on 16 vCPUs (Intel Xeon).", "melt, quench and vibrations of the glass with PET-MAD, 6 runs (97 atoms): 2,168 to 2,797 s each on 4 vCPUs (AMD EPYC).", "r²SCAN relaxation of the glass in the DFT code, 6 runs (97 atoms): 116 to 589 s each on 16 vCPUs (AMD EPYC, Intel Xeon).", "levels of the glass in the DFT code, once with HSE06 and twice with dielectric-dependent PBE0, 6 runs (97 atoms): 223 to 347 s each on 16 vCPUs (AMD EPYC).", "melt and quench of the insulator on the channel with PET-MAD, 10 runs (271 atoms): 733 to 3,732 s each on 16 vCPUs (AMD EPYC, Intel Xeon).", "r²SCAN relaxation of the stack in the DFT code, 10 runs (367 atoms): 246 to 896 s each on 16 vCPUs (Intel Xeon)."]}